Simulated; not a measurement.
{"formula": "Ba3HfTi2O9", "space_group": "P-3m1", "property": "lattice thermal conductivity", "of": {"temperature_K": 300}, "method": {"name": "harmonic phonons by finite displacements in r²SCAN", "program": "Our DFT code for the forces and phonopy 4.13 for the interpolation, with our own scripts for the force constants and sums", "known_error": "In our tests of r²SCAN, 11 of 136 crystals with a measured structure had an imaginary mode, and in 7 crystals whose lowest mode was at 20i to 73i cm⁻¹, VASP's lay within 9 cm⁻¹ of it."}, "notes": ["The values leave out spin–orbit coupling.", "The remaining notes are on the crystal's structure and ground state.", "The gap in r²SCAN is typically 20 to 30% too narrow, by our tests."], "caution": "Some of these results are doubtful; see the notes after them.", "values": {"conductivity_W_per_m_K": null}, "structure": {"cell": {"a": 5.73, "c": 7.025}, "sites": [["Ba", "1a", 0, 0, 0], ["Ba", "2d", "1/3", "2/3", 0.3279], ["Hf", "1b", 0, 0, 0.5], ["Ti", "2d", "1/3", "2/3", 0.8366], ["O", "3e", 0.5, 0, 0], ["O", "6i", 0.1712, 0.8288, 0.6729]], "relaxed_in": "r²SCAN", "starting_structure": "a calculated one from the Alexandria database"}, "ground_state": {"method": "r²SCAN", "program": "our DFT code", "energy_above_hull_meV_per_atom": 8, "magnetic_order": "none"}, "notes_on_the_results": {"notes": ["No conductivity was calculated, since the Boltzmann equation needs every phonon to be real.", "There are imaginary modes at 2 of the 4 wavevectors that were calculated. The lowest calculated mode is 111i cm⁻¹ at Γ. It has 63% of its kinetic energy on O and 31% on Ti, and moves the atoms mostly perpendicular to c. O moves furthest. So the crystal would distort at 0 K, unless zero-point motion prevents it. Heat can make such a structure stable, which harmonic phonons can't show."]}, "run_times": {"this_property": ["Our DFT code, r²SCAN single point (15 atoms, 144 k-points): 17 s on 4 vCPUs (AMD EPYC).", "Our DFT code, r²SCAN single point, 52 runs: from 12 s (15 atoms, 144 k-points) to 32 s (30 atoms, 72 k-points) on 16 vCPUs (AMD EPYC), summing to 20 min.", "Our DFT code, r²SCAN DFPT permittivity and Born charges with their ground state (15 atoms, 100 k-points, further k-points of its own for the field's response): 20 s on 16 vCPUs (AMD EPYC).", "phonopy, phonon spectrum and thermal properties from given force constants (15 atoms): 5 s on 4 vCPUs (AMD EPYC).", "phonopy, phonon density of states from given force constants (15 atoms): 3 s on 4 vCPUs (AMD EPYC).", "Together these used 5.4 vCPU-hours."]}}